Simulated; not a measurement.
{"property": "capture of carriers at a defect's level", "host": "wurtzite GaN", "formula": "GaN", "space_group": "P6_3mc", "defect": "an interstitial N", "symbol": "N_i", "level": "(+2/+1)", "series": ["Capture at the levels of N_i in wurtzite GaN", "Capture at the (+2/+1) level of N_i in wurtzite GaN, alone and with a neighbouring defect", "Capture at the (+2/+1) level of interstitials in wurtzite GaN", "Capture at the (+2/+1) level of interstitial N, in several hosts"], "method": "Every value is calculated by DFT, and not measured, in our plane-wave PAW DFT code. Each is under its method's name: the screened hybrid HSE06; DD-r²SCAN, which is r²SCAN with a share of 1/ε∞ = 0.184 of unscreened exact exchange; the middle-range hybrid HISS; or plain r²SCAN, whose gap is too narrow. The cell has 156 sites, on r²SCAN's lattice, with one mean-value k-point and smooth cutoffs centred on 480 eV (HSE06 and HISS) and 510 eV (DD-r²SCAN and r²SCAN). Each charge's start came from a search of many sites, shapes and spins in r²SCAN and HSE06, on an earlier build. HSE06 relaxed those starts. To find two states that a downhill path joins, one charge's structure is then given the other charge and relaxed. Each method relaxed both states at those spins, and followed each along the line through the minima, with closed shells kept unpolarised. Lower electronic states were searched for at both minima's structures, and not at the other points. The points take a looser SCF tolerance than the default, which moved a test's energy by under 0.2 meV. Where the carrier leaves its orbital on the defect, the difference of the two curves is extended as a straight line. Levels have Kumagai and Oba's correction (Phys. Rev. B 89, 195205), and count from that method's own band edges. The ions beyond the cell are added, as a second vibration that a point charge displaces, to the relaxation energies, Huang–Rhys factors, light, barriers and cross-sections. Cross-sections follow Alkauskas, Yan and Van de Walle (Phys. Rev. B 90, 075202), on each method's anharmonic curves. All take HSE06's electron–phonon coupling with the bands within 26 meV of the edge, uncorrected for the cell's charge, and a point charge's Sommerfeld factor at HSE06's harmonic mean mass. That analysis is by our own code. There is no spin–orbit coupling, dispersion term, vibrational entropy or narrowing of the gap by vibrations.", "lab_check": {"result": "This kind missed most of the marks that were set before it was compared with measurements. Only its levels passed. The figures are HSE06's, mostly for Si, Ge and GaN, and no gate oxide or silicon nitride was checked.", "levels": "Passed in HSE06 and DD-r²SCAN, and missed in the other two. 55 of 57 were found, and missed by 0.13 eV on average (10% of the gap), and by up to 0.67. DD-r²SCAN's missed by 0.13, HISS's by 0.18 and r²SCAN's by 0.28. Differences within a host missed by 0.14 eV, which is 90% of their mean size, though those over 0.2 eV had the right sign in 93% of pairs. The only three in oxides (Ga₂O₃ and ZnO) were all about 0.4 eV too shallow (34 to 71% of their depth). HSE06's gaps of GaN and AlN are 8% too narrow, and the other hybrids' 5 to 16% too wide. Oxides' gaps may be further off.", "relaxation_energies": "Missed. 20 were too large by 0.17 eV on average (53% of the measured mean), as an offset and not a factor, and the other hybrids' were larger still. In GaN about 0.07 eV of that comes from how the measured ones are defined. Changes within a host were good to 28%, and those over 0.1 eV had the right sign in 96% of pairs. Ten phonon energies were 37% too low, largely as they leave out the ions beyond the cell.", "light": "Missed. All 16 energies were too low, by 0.45 eV on average (17%; DD-r²SCAN's missed by 12% and HISS's by 11%) and by up to 1.3 in ZnO, though changes over 0.2 eV within a host all had the right sign. Ten widths in GaN were within 11% on average, but their order was unreliable.", "cross_sections": "Missed badly. 30 of 44 got a value. The 16 that release under three times their relaxation energy were off by a median factor of 10, and by up to 10⁵. The other 14 were off by a median factor of about 6,000, and by up to 10¹⁰ or more, nearly all too low, as were all 7 at attractive centres.", "barriers": "Missed. The cross-sections' own had a value for only 11, which missed by 0.02 eV on average, or as much as their size. Of the 16 classical barriers on the curves, 8 were under 0.1 eV, and the rest were 0.12 to 2.3 eV. So a high barrier or a small cross-section here doesn't show that the real capture is slow."}, "known_error": "A random sample, of 69 levels of 25 defects, was repeated in HSE06 in a cell about twice as large, at one k-point. In gaps over 2 eV the levels moved by 0.3% of the gap on average, the relaxation energies by 1.5% of their mean and the barriers by 5% of theirs. In narrower gaps those were 1.3%, 7% and 27%, the last mostly in a few cases. Cross-sections typically moved under twofold, but at worst by over 10⁵ (in Ge). By the later, fuller set of those repeats, about one in nine distances between the minima, and one in seven Huang–Rhys factors, moved by 10% or more. Searching 26 crossings in all coordinates changed their barriers by about 20% of their mean, and lowered 5 by over 0.1 eV. In a small cell, VASP's HSE06 repeated 172 sums of the two relaxation energies to 0.3% of their mean in the wider gaps, and to 0.5% in the narrower. In one more it ended in another electronic state, and was 55% higher. A barrier that rests on an extended curve is rough. Searching 61 defects again, with three times the random moves, found a lower state at 7 of their 183 stable charges (4%).", "definitions": "Q is the mass-weighted distance along the straight line from the higher charge's minimum (x = 0) to the lower's (x = 1). A charge's relaxation energy is its energy at the other's structure above its own minimum. Its phonon energy is from the cell's curvature along Q about that minimum, and its Huang–Rhys factor counts the phonons in its relaxation. A barrier on the curves is the least classical energy at which the two states meet, with the carrier at its band's edge. Tunnelling or a crossing off the line can make a real activation energy far lower, and a repulsive centre's field adds to it. Marcus's is (released − λ)²/4λ, for the mean relaxation energy λ, where the two are within twofold. A capture is inverted if it releases more than the final charge's relaxation energy. Light's energies are vertical ones, between the level and that band's edge. They're given where they lie in the gap and both charges keep the carrier on the defect, and don't show that it glows. A width is at half height, for a Gaussian. It takes one vibration along the line for all those in the cell, and so is narrower than they would give wherever soft and stiff ones both take part. A cross-section is for direct capture by many phonons alone, into one final structure, and is the coefficient over √(3kT/m), with the density-of-states mass. It leaves out capture through excited or hydrogen-like states, other vibrations, Auger capture and light, so a real one can be far larger. The carrier is taken to be in its band, though many oxides trap holes by themselves. A host's atom between the sites, with an empty site beside it, has sometimes just swung aside by about 1 Å, with its bonds whole. A small v is a vacancy.", "notes_with_values_in_HSE06_unless_they_name_another_method": ["Some of these results are doubtful; see the notes after them."], "band_gap_eV": {"HSE06": 3.21, "DD-r²SCAN": 3.69, "HISS": 4.06, "r²SCAN": 2.36}, "level_above_valence_band_eV": {"HSE06": 0.34, "DD-r²SCAN": 0.44, "HISS": 0.55, "r²SCAN": -0.15}, "distance_between_the_minima_u½Å": {"HSE06": 2.46, "DD-r²SCAN": 2.42, "HISS": 2.62, "r²SCAN": 2.05}, "longest_move_of_an_atom_Å": {"HSE06": 0.2, "DD-r²SCAN": 0.2, "HISS": 0.22, "r²SCAN": 0.16}, "part_of_each_relaxation_energy_from_ions_beyond_the_cell_eV": 0.14, "states": [{"charge": 2, "net_spin_μB": 1, "structure_in_HSE06": "One N lies 0.60 Å from a 4-fold site of N, with 1 N at 1.17 Å and 2 Ga at 2.12 to 2.18 Å. Of the host's other atoms, these have drawn apart: Ga–N from 1.95 to 2.84 Å and Ga–N from 1.95 to 2.80 Å.", "relaxation_is_a_rough_one_from_an_extended_curve_in": "r²SCAN", "relaxation_energy_eV": {"HSE06": 0.85, "DD-r²SCAN": 0.86, "HISS": 1.05, "r²SCAN": 0.59}, "phonon_energy_meV": {"HSE06": 32, "DD-r²SCAN": 33, "HISS": 34, "r²SCAN": 32}, "Huang_Rhys_factor": {"HSE06": 24.0, "DD-r²SCAN": 23.0, "HISS": 28.0, "r²SCAN": 16.0}}, {"charge": 1, "net_spin_μB": 2, "structure_in_HSE06": "One N lies 0.63 Å from a 4-fold site of N, with 1 N at 1.26 Å and 2 Ga at 1.96 Å. Of the host's other atoms, these have drawn apart: Ga–N from 1.95 to 2.69 Å and Ga–N from 1.95 to 2.69 Å.", "relaxation_energy_eV": {"HSE06": 1.1, "DD-r²SCAN": 1.12, "HISS": 1.29, "r²SCAN": 0.86}, "phonon_energy_meV": {"HSE06": 38, "DD-r²SCAN": 39, "HISS": 39, "r²SCAN": 39}, "Huang_Rhys_factor": {"HSE06": 27.0, "DD-r²SCAN": 27.0, "HISS": 31.0, "r²SCAN": 20.0}}], "electron_capture": {"reaction": "N_i(+2) + e⁻ → N_i(+1)", "centre": "attractive", "energy_released_eV": {"HSE06": 2.87, "DD-r²SCAN": 3.25, "HISS": 3.51, "r²SCAN": 2.52}, "barrier_rests_on_an_extended_curve_in": "DD-r²SCAN and HISS", "Marcus's_barrier_eV": {"HSE06": 0.91, "DD-r²SCAN": 1.29, "HISS": 1.17, "r²SCAN": 1.11}, "emitted_light_eV": {"HSE06": 1.77, "DD-r²SCAN": 2.13, "HISS": 2.22, "r²SCAN": 1.66}, "its_width_at_0_K_eV": {"HSE06": 0.53, "DD-r²SCAN": 0.54, "HISS": 0.56, "r²SCAN": 0.49}, "doubts_on_the_cross_section": "An attractive centre often captures much faster through its hydrogen-like states.", "direct_multiphonon_cross_section_at_300_K_cm²": {"HSE06": 3.5e-22, "DD-r²SCAN": 1e-24, "HISS": "under 1e-24", "r²SCAN": 6.2e-22}, "in_HSE06": {"coupling_eV_per_u½Å": 0.0037, "coupling_taken_at": "N_i(+1)", "Sommerfeld_factor_at_300_K": 15.0, "coefficient_at_300_K_cm³_per_s": 9.2e-15, "cross_section_cm²": {"150 K": 1.6e-23, "450 K": 5.4e-21}, "its_activation_energy_near_300_K_eV": 0.16}}, "hole_capture": {"reaction": "N_i(+1) + h⁺ → N_i(+2)", "centre": "repulsive", "energy_released_eV": {"HSE06": 0.34, "DD-r²SCAN": 0.44, "HISS": 0.55, "r²SCAN": -0.15}, "barrier_on_the_curves_eV": {"DD-r²SCAN": 0.07, "HISS": 0.07}, "Marcus's_barrier_eV": {"HSE06": 0.1, "DD-r²SCAN": 0.08, "HISS": 0.08, "r²SCAN": 0.27}, "absorbed_light_that_frees_the_carrier_eV": {"HSE06": 1.45, "DD-r²SCAN": 1.56, "HISS": 1.84, "r²SCAN": 0.71}, "direct_multiphonon_cross_section_at_300_K_cm²": {"HSE06": 5.7e-19, "DD-r²SCAN": 1.8e-18, "HISS": 1.4e-18, "r²SCAN": 1.7e-22}, "its_range_among_the_hybrids_in_decades": 0.5, "in_HSE06": {"coupling_eV_per_u½Å": 0.015, "coupling_taken_at": "N_i(+2)", "Sommerfeld_factor_at_300_K": 0.0056, "coefficient_at_300_K_cm³_per_s": 5.8e-12, "cross_section_cm²": {"150 K": 3.3e-20, "450 K": 2.3e-18}, "its_activation_energy_near_300_K_eV": 0.1}}, "agreement_between_methods": {"the_level_lies": {"in the gap's lower half": "HSE06, DD-r²SCAN and HISS", "outside the gap": "r²SCAN"}, "the_lower_barrier_on_the_curves_is": {"the hole's": "HSE06, DD-r²SCAN, HISS and r²SCAN"}, "the_electron's_capture_is": {"inverted": "HSE06, DD-r²SCAN, HISS and r²SCAN"}, "the_hole's_capture_is": {"not inverted": "HSE06, DD-r²SCAN, HISS and r²SCAN"}, "range_of_λ_among_the_hybrids_as_percent_of_its_mean": 18}, "atoms_in_HSE06": {"orbital_that_takes_the_carrier": "By Löwdin's projections at x = 0.5 and one k-point, which can make like atoms differ, it has 44% on N2 (mostly p) and 26% on N1 (mostly p), and 2% on the half of the atoms that is furthest from the defect.", "bonds_and_near_distances_that_change_most_Å_from_+2_to_+1": ["Ga2–N1 2.176 → 1.968", "Ga1–N1 2.117 → 1.958", "Ga3–N2 2.052 → 1.957", "Ga4–N2 2.050 → 1.958", "N2–N1 1.172 → 1.255", "Ga1–N3 1.890 → 1.919"], "columns": "atom | place at x = 0, in Å from the defect's middle | move to x = 1, in Å | moments at x = 0 and 1, in μB | Bader charges likewise", "nearest_atoms": ["N1 | 0.00 0.00 0.00 | 0.06 0.05 -0.01 | 0.49 0.73 | -0.38 -0.67", "N2 | -0.81 0.53 0.66 | -0.03 0.03 0.04 | 0.25 0.72 | -0.46 -0.69", "Ga1 | 1.60 -0.82 1.11 | -0.11 0.04 -0.08 | 0.02 0.07 | 1.67 1.69", "Ga2 | -0.34 0.27 -2.13 | 0.04 -0.01 0.20 | 0.02 0.07 | 1.68 1.71", "Ga3 | -2.32 -0.77 1.14 | 0.07 0.05 0.00 | 0.04 0.06 | 1.68 1.70", "Ga4 | -0.41 2.48 1.16 | -0.03 -0.05 -0.02 | 0.05 0.06 | 1.68 1.70", "N3 | 1.23 -0.62 2.96 | -0.01 0.00 -0.03 | 0.00 0.00 | -1.67 -1.68"]}, "curves_in_HSE06": {"columns": "x | Q in u½Å | the cell's energy in eV above its own minimum, of N_i(+2) | of N_i(+1). Brackets mark a point that the curve leaves out, as one charge's electrons are changing their state there or before it, and a dash one that wasn't obtained.", "points": ["-1.81 | -4.45 | 2.610 | –", "-1.34 | -3.30 | 1.408 | (4.387)", "-0.89 | -2.18 | 0.607 | 3.211", "-0.44 | -1.08 | 0.145 | 1.923", "0.00 | 0.00 | 0.000 | 0.961", "0.25 | 0.62 | 0.046 | 0.551", "0.50 | 1.23 | 0.182 | 0.250", "0.75 | 1.85 | 0.404 | 0.064", "1.00 | 2.46 | 0.710 | 0.000", "1.37 | 3.38 | (1.014) | 0.150", "1.74 | 4.28 | – | 0.615", "2.10 | 5.16 | – | 1.418", "2.46 | 6.06 | – | 2.621"]}, "host_crystal": {"primitive_cell_Å": ["3.1839 0.0000 0.0000", "-1.5920 2.7574 0.0000", "0.0000 0.0000 5.1846"], "supercell_matrix": [[3, -1, 1], [-2, -3, 2], [1, -2, -2]], "nearest_image_Å": 12.6, "means_over_directions_in_r²SCAN": {"optical_permittivity": 5.43, "static_permittivity": 9.95, "mean_longitudinal_optical_phonon_meV": 91}, "masses_of_one_band_and_valley_in_HSE06": {"electron": {"density_of_states": 0.2, "harmonic_mean": 0.2}, "hole": {"density_of_states": 1.4, "harmonic_mean": 0.51}}}, "notes_on_the_results": {"notes_with_values_in_HSE06_unless_they_name_another_method": ["In r²SCAN the level lies outside the gap, so one of the two charges would give up its carrier to a band."]}, "run_times": ["HSE06 relaxation and search for lower electronic states in our DFT code, 3 runs (157 atoms): 20 to 25 s each on one H200.", "HSE06 in our DFT code: both charges' relaxations, the points of both curves, and the searches for lower electronic states (157 atoms): 211 s on one H200.", "HSE06 relaxation of the perfect supercell, and band edges in the primitive cell, in our DFT code (156 atoms): 19 s on one H200.", "HSE06 electron–phonon couplings with the band edges in our DFT code (157 atoms): 146 s on one H200.", "DD-r²SCAN in our DFT code: both charges' relaxations, the points of both curves, and the searches for lower electronic states (157 atoms): 245 s on one H200.", "DD-r²SCAN relaxation of the perfect supercell, and band edges in the primitive cell, in our DFT code (156 atoms): 17 s on one H200.", "HISS in our DFT code: both charges' relaxations, the points of both curves, and the searches for lower electronic states (157 atoms): 221 s on one H200.", "HISS relaxation of the perfect supercell, and band edges in the primitive cell, in our DFT code (156 atoms): 28 s on one H200.", "r²SCAN in our DFT code: both charges' relaxations, the points of both curves, and the searches for lower electronic states (157 atoms): 1,171 s on 32 vCPUs (Intel Xeon).", "r²SCAN relaxation of the perfect supercell, and band edges in the primitive cell, in our DFT code (156 atoms): 12 s on one H200."]}